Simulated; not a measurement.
{"formula": "Co5RhO8", "space_group": "R-3m", "property": "phonon spectrum", "method": {"name": "harmonic phonons by finite displacements in r²SCAN+U", "program": "The DFT code for the forces and phonopy 4.13 for the interpolation, with our own scripts for the force constants and sums", "known_error": "In our tests of r²SCAN on magnetic insulators, mostly with a U, the highest optical frequency at Γ, without any longitudinal shift, was typically 1% from the measured one and at worst 35% (17 crystals), and the entropy, which lacks the spins' part, up to 22% too low (4)."}, "notes": ["The force constants are from frozen waves at 4 distinct wavevectors, on a superlattice that is at least 11 Å across.", "The LO–TO splitting is from Born charges and ε∞ found by perturbation theory with PBEsol+U, on the crystal as relaxed in PBEsol+U, with a U of 3.32 eV on Co, so the longitudinal modes and the highest frequency are less sure than the rest.", "The optical frequencies at Γ are without the shift of the longitudinal modes.", "The sums over the modes are given whether or not the crystal survives to each temperature, and leave out anharmonicity, thermal expansion and the spins' part.", "An instability between the calculated wavevectors could be missed, as could a weak one to a uniform strain.", "The Debye temperature is that of a Debye spectrum with the same mean frequency, and can lie far from the usual one, which rests on the sound waves.", "The dispersion's lines are in the reciprocal axes of the conventional cell, and run from Γ up to the wave that doubles the primitive cell. A point with * is interpolated, which is least sure for the lowest branches, and can make a real mode imaginary. At ζ = 0 the longitudinal modes have their shift for that direction.", "Wavevectors q are in the reciprocal axes of the conventional cell.", "The remaining notes are on the crystal's structure and ground state.", "In our tests on oxides, the gap in r²SCAN with a U missed measured ones by 0.5 eV on average, and was about as often too wide as too narrow.", "r²SCAN+U can choose the wrong magnetic order, or give one to a crystal that really has none."], "structure": {"cell": {"a": 5.742, "c": 14.481}, "sites": [["Co", "6c", 0, 0, 0.3736], ["Co", "9d", 0.5, 0, 0.5], ["Rh", "3a", 0, 0, 0], ["O", "6c", 0, 0, 0.2366], ["O", "18h", 0.152, 0.848, 0.0929]], "relaxed_in": "r²SCAN+U (U = 2.3 eV on Co)", "starting_structure": "a guess, made by putting other elements into another crystal's structure, and relaxing or resizing it with learned potentials"}, "values": {"has_imaginary_modes": false, "highest_frequency_cm-1": 698, "optical_frequencies_at_gamma_cm-1": [193, 195, 195, 204, 208, 208, 223, 223, 240, 344, 344, 365, 380, 380, 434, 446, 446, 457, 491, 491, 506, 506, 515, 516, 527, 527, 529, 529, 562, 562, 566, 598, 598, 603, 623, 648, 648, 674, 676], "highest_longitudinal_frequency_at_gamma_cm-1": 688, "frequencies_at_zone_boundary_cm-1": {"q = (1/2, 0, 1/2)": [103, 104, 148, 148, 187, 196, 204, 215, 219, 226, 278, 290, 290, 298, 304, 354, 360, 415, 465, 466, 476, 479, 493, 496, 514, 522, 525, 529, 551, 554, 557, 558, 572, 587, 598, 604, 607, 616, 633, 649, 664, 698], "q = (0, 0, 3/2)": [110, 110, 142, 142, 192, 212, 212, 217, 222, 241, 241, 252, 258, 308, 308, 375, 375, 429, 455, 455, 474, 479, 479, 490, 501, 501, 539, 539, 542, 542, 548, 572, 572, 580, 611, 611, 624, 624, 633, 645, 667, 696], "q = (0, 1/2, 1)": [141, 143, 146, 164, 191, 197, 202, 206, 231, 246, 273, 280, 294, 294, 297, 302, 366, 391, 471, 475, 478, 488, 495, 495, 501, 509, 524, 548, 554, 555, 572, 573, 575, 588, 589, 590, 611, 628, 648, 648, 655, 661]}, "dispersion_cm-1": {"(ζ, 0, 0)": {"ζ = 0": [0, 0, 0, 193, 195, 195, 204, 208, 210, 223, 228, 240, 344, 344, 365, 380, 382, 434, 446, 446, 457, 491, 491, 506, 508, 515, 516, 527, 528, 529, 529, 562, 566, 598, 598, 603, 604, 623, 648, 674, 676, 676], "ζ = 3/4*": [99, 117, 157, 168, 187, 194, 209, 215, 219, 224, 240, 247, 289, 330, 333, 351, 354, 410, 462, 464, 470, 483, 490, 493, 501, 510, 532, 541, 551, 551, 557, 562, 565, 590, 603, 609, 609, 619, 635, 657, 665, 684], "ζ = 3/2": [141, 143, 146, 164, 191, 197, 202, 206, 231, 246, 273, 280, 294, 294, 297, 302, 366, 391, 471, 475, 478, 488, 495, 495, 501, 509, 524, 548, 554, 555, 572, 573, 575, 588, 589, 590, 611, 628, 648, 648, 655, 661]}, "(ζ, ζ, 0)": {"ζ = 0": [0, 0, 0, 193, 195, 195, 204, 208, 210, 223, 228, 240, 344, 344, 365, 380, 382, 434, 446, 446, 457, 491, 491, 506, 508, 515, 516, 527, 528, 529, 529, 562, 566, 598, 598, 603, 604, 623, 648, 674, 676, 676], "ζ = 1/3*": [121, 150, 152, 158, 191, 193, 201, 210, 228, 240, 258, 259, 289, 319, 322, 332, 354, 380, 466, 479, 479, 484, 493, 495, 509, 523, 523, 542, 550, 558, 568, 580, 580, 586, 586, 593, 602, 612, 643, 650, 659, 679], "ζ = 1/2": [141, 143, 146, 164, 191, 197, 202, 206, 231, 246, 273, 280, 294, 294, 297, 302, 366, 391, 471, 475, 478, 488, 495, 495, 501, 509, 524, 548, 554, 555, 572, 573, 575, 588, 589, 590, 611, 628, 648, 648, 655, 661]}, "(0, 0, ζ)": {"ζ = 0": [0, 0, 0, 193, 195, 195, 208, 208, 209, 223, 223, 240, 344, 344, 370, 380, 380, 434, 446, 446, 457, 491, 491, 506, 506, 515, 516, 527, 527, 529, 529, 562, 562, 589, 598, 598, 603, 647, 648, 648, 676, 688], "ζ = 3/4*": [60, 60, 132, 178, 178, 191, 216, 216, 220, 225, 225, 231, 329, 329, 336, 375, 375, 440, 451, 451, 451, 486, 486, 502, 502, 506, 523, 523, 529, 549, 549, 564, 564, 589, 603, 603, 622, 639, 639, 644, 672, 692], "ζ = 3/2": [110, 110, 142, 142, 192, 212, 212, 217, 222, 241, 241, 252, 258, 308, 308, 375, 375, 429, 455, 455, 474, 479, 479, 490, 501, 501, 539, 539, 542, 542, 548, 572, 572, 580, 611, 611, 624, 624, 633, 645, 667, 696]}}, "density_of_states": {"bin_width_cm-1": 40, "percent_of_modes": [0, 1, 2, 5, 7, 10, 4, 5, 6, 3, 1, 7, 12, 11, 11, 8, 6, 2]}, "mean_frequency_cm-1": 423, "mean_frequency_by_element_cm-1": {"Co": 294, "Rh": 274, "O": 521}, "debye_temperature_of_the_mean_frequency_K": 811, "widest_gap_cm-1": 0, "zero_point_energy_meV_per_atom": 78.6, "vibrational_free_energy_meV_per_atom": {"50 K": 79, "100 K": 78, "200 K": 72, "298 K": 61, "600 K": -8, "1000 K": -154}, "vibrational_entropy_J_per_K_mol_atoms": {"50 K": 0.4, "100 K": 2.4, "200 K": 8.3, "298 K": 14.4, "600 K": 28.7, "1000 K": 40.7}, "isochoric_heat_capacity_J_per_K_mol_atoms": {"50 K": 1.3, "100 K": 5.0, "200 K": 12.6, "298 K": 17.5, "600 K": 22.6, "1000 K": 24.1}, "isochoric_specific_heat_at_298_K_J_per_g_K": 0.467, "mean_on_site_force_constant_N_per_m": {"Co": 367, "Rh": 581, "O": 271}, "rms_displacement_along_one_axis_at_298_K_Å": {"Co": 0.057, "Rh": 0.05, "O": 0.064}, "rms_displacement_along_one_axis_at_0_K_Å": {"Co": 0.035, "Rh": 0.028, "O": 0.048}, "rms_displacement_by_axis_at_298_K_Å": {"Co": {"c": 0.058, "perpendicular to c": 0.057}, "Rh": {"c": 0.046, "perpendicular to c": 0.052}, "O": {"c": 0.064, "perpendicular to c": 0.064}}}, "ground_state": {"method": "r²SCAN+U", "program": "dft", "energy_above_hull_meV_per_atom": 3, "magnetic_order": "antiferromagnetic"}, "notes_on_the_results": {"notes": ["The zone's boundary is listed only where a wave doubles the cell. The softest mode there has 48% of its kinetic energy on Co, 28% on Rh and 25% on O, and moves the atoms mostly along c.", "The spectrum has no gap wider than 6 cm⁻¹.", "The forces are those of its calculated antiferromagnetic order at 0 K."]}, "run_times": {"this_property": ["r²SCAN+U single point, 48 runs (spin-polarised): from 28 s (28 atoms, 108 k-points) to 15 min (56 atoms, 54 k-points) on 16 vCPUs, summing to 5.8 h.", "PBEsol+U single point, 2 runs (28 atoms, 32 k-points, spin-polarised): 24 to 31 s each on 4 vCPUs (Intel Xeon).", "PBEsol+U single point (28 atoms, 196 k-points, spin-polarised): 24 s on 16 vCPUs (Intel Xeon).", "PBEsol+U search for the lowest filling of the orbitals (28 atoms, 16 k-points, spin-polarised, light settings): 4.4 min on 4 vCPUs (Intel Xeon).", "PBEsol+U relaxation (28 atoms, 32 k-points, spin-polarised, 5 steps): 9 s on 16 vCPUs (AMD EPYC).", "PBEsol+U single point with band energies, 2 runs (28 atoms, 196 k-points, spin-polarised): 29 s (bands at 23 k-points) and 50 s (bands at 47 k-points) on 16 vCPUs (Intel Xeon).", "PBEsol+U DFPT permittivity and Born charges with their ground state (28 atoms, 108 k-points, further k-points of its own for the field's response, spin-polarised): 4.6 min on 16 vCPUs (Intel Xeon).", "phonopy, phonon spectrum and thermal properties from given force constants (14 atoms): 9 s on 4 vCPUs (AMD EPYC).", "phonopy, phonon density of states from given force constants (14 atoms): 5 s on 4 vCPUs (AMD EPYC).", "phonopy, phonon dispersion from given force constants (14 atoms): 2 s on 4 vCPUs (AMD EPYC).", "Together these used 95 vCPU-hours."]}}